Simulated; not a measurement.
{"property": "XPS core-level shifts at a defect", "host": "β-Ga₂O₃", "formula": "Ga2O3", "space_group": "C2/m", "defect": "F on a site of O next to a vacancy of Ga", "symbol": "F_O–v_Ga(-2)", "charge": -2, "series": ["Core-level shifts of F in β-Ga₂O₃", "Core-level shifts of the host's atoms around a guest on a site of O next to a vacancy of Ga in β-Ga₂O₃"], "method": "Every value is calculated by DFT, and not measured, in the plane-wave PAW program VASP 6.6.1. The cell has 170 sites, on a lattice from r²SCAN in our DFT code, with one mean-value k-point, a cutoff of 410 eV, a finer grid for the density than usual and the PAW files F, Ga_d_GW and O. The start is the lowest state of this charge in an earlier search of many sites, shapes and spins, in r²SCAN and HSE06. Its relaxation is in the meta-GGA r²SCAN, as a closed shell. That state's bonds, charges and core levels are used to choose at most three atoms, within 5.5 Å of the defect. On that structure, r²SCAN, the screened hybrid HSE06 and the GGA PBEsol give each one's binding energy as the difference of two total energies (ΔSCF), without and with a whole core hole. Its electron leaves the cell, the valence electrons relax, and the atoms and the other core electrons are held. The hole has no spin, and there is no spin–orbit coupling. Such an energy holds a constant of the PAW file, so only its shift is given, from a reference in the same supercell. Our own code aligns each cell with the perfect one by its far atoms' core levels, and takes out the potential of a charged defect's images, as Kumagai and Oba's point charges (Phys. Rev. B 89, 195205) in the crystal's calculated static permittivity. Bader charges are from critic2, with the smooth valence density summed in the whole density's basins, so they can differ from all-electron ones. The warm-ups start from neutral atoms' density, which in a charged cell draws a harmless warning from VASP's mixer (BRMIX).", "definitions": "A positive shift is to a higher binding energy. It's that between two peaks of one sample, with one Fermi level, in the limit of few defects. A defect that moves the Fermi level also moves all the peaks together, which isn't counted. A charged defect's own potential is counted, with no screening by free carriers or by a nearby defect of the other sign. The initial-state part is from the Kohn–Sham core level in the ground state, and the screening part is the rest, which is negative where the electrons screen the hole better than at the reference. The final state is the one that an SCF with a closed shell reached, and there are no satellites, widths or intensities. Few atoms lie beside a dilute defect, so a shift doesn't show that its peak could be seen. A small v is a vacancy.", "lab_check": "This method missed its lab check, whose mark was a mean miss of 25%. On 36 shifts of a host's atom with one or two known bonds changed, r²SCAN's mean miss was 0.63 eV, or 56% of the measured shifts' mean size (59% in HSE06 and 52% in PBEsol). Of the 34 that were measured at 0.3 eV or more, it gave 33 the right sign and 1 almost no shift, but it gave the smaller shift of Si–H in silicon the wrong sign. All are lines of O, C, Si, Ge or As, so no metal's line was checked, and none was measured at a lone defect in a bulk crystal. They are of the same bond at a surface, at an interface or in a film, where its strain, screening and charge differ. Our shift was too large in 13 of the 14 where our defect was charged (mostly O–H), and too small in 15 of the 22 where it was neutral. On 6 shifts between two forms of a guest, mostly in heavily doped or implanted samples, r²SCAN's mean miss was 2.55 eV (89%), with every sign right. Most of that miss is from two shifts in SiO₂ between forms of opposite charge, which it made about 2.5 times too large.", "known_error": "In our tests in r²SCAN, a cell about twice as large moved 35 shifts at 16 charged defects by a mean 0.02 eV (1.5% of their mean size) and at most 0.08, and 12 shifts at 6 neutral ones by a mean 0.04 eV (6%) and at most 0.15, at a deep defect in silicon. A cutoff of 600 eV with harder PAW files for the light elements moved 20 shifts by a mean 0.01 eV (0.7%). Like atoms' core levels in the perfect cells differ by up to 0.04 eV, and mostly by under 0.01, so a shift of under 0.1 eV means little. Searching 61 defects again, with three times the random moves, found a lower state at 7 of their 183 stable charges (4%).", "lines": [{"line": "F 1s", "atom": "F3", "which": "the defect's own F", "neighbours_in_r²SCAN": "2 Ga at 1.96 Å and 1 O at 2.55 Å", "Bader_charge_in_r²SCAN_e": -0.77, "against": "the line of F_O(+1) in the same crystal", "shift_eV": {"r²SCAN": -1.94, "HSE06": -1.97, "PBEsol": -1.86}, "agreement_between_methods": "The three methods agree on the sign. They span 0.11 eV, or 6% of their mean size.", "parts_in_r²SCAN_eV": {"initial_state": -2.09, "screening": 0.15}, "alignment_and_images_included_in_r²SCAN_eV": -0.92, "reference_sites_in_r²SCAN": [{"neighbours": "3 Ga at 1.93 to 2.18 Å", "Bader_charge_e": -0.79}]}, {"line": "Ga 2p", "atom": "Ga2", "which": "part of the defect itself, on no site of Ga's own or sharing one", "neighbours_in_r²SCAN": "6 O at 1.92 to 2.04 Å", "Bader_charge_in_r²SCAN_e": 2.0, "against": "the mean line of Ga's sites in the perfect crystal", "shift_eV": {"r²SCAN": -0.82, "HSE06": -0.83, "PBEsol": -0.83}, "agreement_between_methods": "The three methods agree on the sign. They span 0.01 eV, or 1% of their mean size.", "parts_in_r²SCAN_eV": {"initial_state": -0.85, "screening": 0.03}, "alignment_and_images_included_in_r²SCAN_eV": -0.67, "reference_sites_in_r²SCAN": [{"share": 0.5, "neighbours": "4 O at 1.84 to 1.87 Å", "Bader_charge_e": 1.91, "shift_from_the_mean_eV": 0.04}, {"share": 0.5, "neighbours": "6 O at 1.94 to 2.08 Å", "Bader_charge_e": 2.0, "shift_from_the_mean_eV": -0.04}]}, {"line": "O 1s", "atom": "O16", "which": "the O whose bonds the defect changes most, or one of several such, which is on or near a site of its own, 2.0 Å from the nearest part of the defect", "neighbours_in_r²SCAN": "3 Ga at 1.89 to 1.94 Å", "Bader_charge_in_r²SCAN_e": -1.27, "against": "the line of O on the same kind of site in the perfect crystal", "shift_eV": {"r²SCAN": -1.83, "HSE06": -1.86, "PBEsol": -1.75}, "shift_from_the_mean_line_of_all_its_sites_eV": {"r²SCAN": -1.73, "HSE06": -1.76, "PBEsol": -1.64}, "agreement_between_methods": "The three methods agree on the sign. They span 0.11 eV, or 6% of their mean size.", "parts_in_r²SCAN_eV": {"initial_state": -1.91, "screening": 0.08}, "alignment_and_images_included_in_r²SCAN_eV": -0.59, "reference_sites_in_r²SCAN": [{"is_this_atom's": true, "share": 0.33, "neighbours": "4 Ga at 1.87 to 2.08 Å", "Bader_charge_e": -1.31, "shift_from_the_mean_eV": 0.1}, {"share": 0.33, "neighbours": "3 Ga at 1.84 to 1.94 Å", "Bader_charge_e": -1.3, "shift_from_the_mean_eV": 0.12}, {"share": 0.33, "neighbours": "3 Ga at 1.84 to 1.94 Å", "Bader_charge_e": -1.3, "shift_from_the_mean_eV": -0.22}]}], "structure_in_r²SCAN": {"shape": "One Ga lies between the sites, with 6 O at 1.88 to 2.18 Å. One Ga lies between the sites, with 6 O at 1.92 to 2.04 Å. One F lies on a 3-fold site of O, with 2 Ga at 1.96 Å and 1 O at 2.55 Å. A 4-fold site of Ga is empty, 2.05 Å from the Ga, 1.87 Å from the Ga and 5.50 Å from the F. A 4-fold site of Ga is empty, 4.70 Å from the Ga, 1.74 Å from the Ga and 1.90 Å from the F. A 4-fold site of Ga is empty, 1.57 Å from the Ga and 4.54 Å from the Ga. The empty site of Ga is of kind 1 of 2, which has 4 O at 1.84 to 1.87 Å in the perfect crystal. The empty site of Ga is of kind 1 of 2, which has 4 O at 1.84 to 1.87 Å in the perfect crystal. The empty site of Ga is of kind 1 of 2, which has 4 O at 1.84 to 1.87 Å in the perfect crystal. The site of O that holds F is of kind 3 of 3, which has 3 Ga at 1.84 to 1.94 Å in the perfect crystal.", "largest_force_eV_per_Å": 0.02, "nearest_and_most_shifted_atoms": {"columns": "atom, x, y and z (Å from the defect's middle), Bader charge (e), and initial-state shift (eV; F 1s, Ga 2p and O 1s) from its own site in the perfect crystal, or for one of the defect's own atoms from its reference", "rows": ["Ga1 -0.151 -0.011 2.458 +1.96 -1.16", "Ga2 0.661 0.007 -0.636 +2.00 -0.85", "F3 -0.469 0.019 -4.083 -0.77 -2.09", "O4 0.312 -1.368 0.823 -1.32 -0.55", "O5 0.316 1.363 0.825 -1.32 -0.54", "O6 -1.864 0.001 1.680 -1.29 -1.19", "O7 1.037 -1.445 -1.835 -1.30 -1.02", "O8 1.032 1.466 -1.837 -1.30 -1.03", "O9 -0.316 1.491 3.647 -1.30 -1.13", "O10 1.725 -0.013 2.930 -1.29 -1.32", "O11 -0.317 -1.507 3.650 -1.30 -1.17", "O12 -1.328 -0.001 -0.858 -1.33 -1.24", "O13 2.684 -0.001 -0.352 -1.32 -1.28", "Ga14 -0.104 1.563 -5.237 +2.01 -0.20", "Ga15 -0.096 -1.542 -5.212 +2.02 -0.18", "O16 -2.819 -0.004 4.822 -1.27 -1.91"]}, "references": {"F_O(+1)": "One F lies on a 3-fold site of O, with 3 Ga at 1.93 to 2.18 Å. The site of O that holds F is of kind 3 of 3, which has 3 Ga at 1.84 to 1.94 Å in the perfect crystal."}, "primitive_cell_Å": ["0.0000 3.0398 0.0000", "-1.3888 0.0000 5.6410", "6.1283 -1.5199 0.0022"], "supercell_matrix": [[-2, -2, -1], [-4, 1, 0], [1, -1, -2]], "nearest_image_Å": 12.6}, "run_times": ["r²SCAN relaxation in VASP, with core levels and a triplet's single point, 2 runs (169 to 170 atoms): 1,492 to 1,823 s each on 16 vCPUs (AMD EPYC).", "r²SCAN relaxation of the perfect cell in VASP, with core levels (170 atoms): 1,010 s on 16 vCPUs (AMD EPYC).", "r²SCAN single point in VASP, and its Bader charges in critic2, 3 runs (169 to 170 atoms): 459 to 890 s each on 16 vCPUs (AMD EPYC, Intel Xeon).", "r²SCAN single points without a core hole and with each, in VASP, from a semilocal warm-up, 4 runs (169 to 170 atoms): 901 to 2,212 s each on 16 vCPUs (AMD EPYC).", "HSE06 single point without a core hole, in VASP, from a semilocal warm-up, 3 runs (169 to 170 atoms): 2,408 to 3,638 s each on 16 vCPUs (AMD EPYC, Intel Xeon).", "HSE06 single point with a core hole, in VASP, from a semilocal warm-up, 9 runs (169 to 170 atoms): 2,048 to 3,649 s each on 16 vCPUs (AMD EPYC, Intel Xeon).", "PBEsol single points without a core hole and with each, in VASP, from a semilocal warm-up, 4 runs (169 to 170 atoms): 577 to 869 s each on 16 vCPUs (AMD EPYC).", "PBEsol single point without a core hole, in VASP, from a semilocal warm-up (170 atoms): 371 s on 16 vCPUs (AMD EPYC)."]}